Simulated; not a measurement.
{"formula": "Mg2Al4Si5O18", "space_group": "Cccm", "property": "point defect", "of": {"defect": "Al vacancy", "site": ["Al", "8k", 0.25, 0.25, 0.25]}, "method": {"name": "r²SCAN supercell at one k-point, searched from several starting structures in PBEsol, corrected for its size, and set against HSE06's band edges", "program": "VASP 6.6.1, with our DFT code for the band edges and the permittivity, and pydefect 0.10.1 for the correction", "known_error": "This sort of defect wasn't checked systematically, but donors' levels deeper than 0.1 eV were 0.4 eV from measured ones on average, and anion vacancies' 0.6 eV; formation energies were 0.5 eV off for Schottky and Frenkel pairs, nearly all in halides, and a like calculation of neutral oxygen vacancies was 0.8 eV off."}, "notes": ["Each charge's spin was chosen at a k-point that splits degenerate levels, and in PBEsol unless another came close there, so a higher one may be the true one.", "The remaining notes are on the crystal's structure and ground state.", "The gap in r²SCAN is typically 20 to 30% too narrow, by our tests."], "caution": "Some of these results are doubtful; see the notes after them.", "values": {"stable_charges": null, "transition_levels": null, "formation_energy_with_fermi_level_at_valence_band_top_eV": null, "formation_energy_with_fermi_level_in_mid_gap_eV": null}, "structure": {"cell": {"a": 9.721, "b": 17.09, "c": 9.37}, "sites": [["Mg", "8h", 0, 0.1624, 0.25], ["Al", "8k", 0.25, 0.25, 0.25], ["Al", "8l", 0.1916, 0.0508, 0], ["Si", "4a", 0, 0, 0.25], ["Si", "8l", 0.0781, 0.3071, 0], ["Si", "8l", 0.2381, 0.6355, 0], ["O", "8l", 0.0797, 0.6648, 0], ["O", "8l", 0.1851, 0.3774, 0], ["O", "8l", 0.2499, 0.5435, 0], ["O", "16m", 0.0836, 0.0625, 0.1511], ["O", "16m", 0.1028, 0.2524, 0.1413], ["O", "16m", 0.189, 0.1737, 0.3584]], "relaxed_in": "r²SCAN", "starting_structure": "a calculated one from the Materials Project"}, "ground_state": {"method": "r²SCAN", "program": "our DFT code", "energy_above_hull_meV_per_atom": 0, "magnetic_order": "none"}, "notes_on_the_results": {"notes": ["Charges from +1 to −3 were calculated, in a supercell of 116 atoms whose images lie 9.7 Å apart. There, at one mean-value k-point, away from Γ, VASP relaxed 39 defect structures with PBEsol, and then, with r²SCAN, the best at each charge that the defect held. A relaxation stops, often at its first step in the second functional, once it is predicted to gain under 4 meV more in the first or 8 meV in the second, and that gain is counted. One that runs out of steps may have up to 50 meV left. The size correction (after Kumagai and Oba) uses a static permittivity of 4.4 to 5.0 by axis. Of two sites it is on the one that is lowest at a charge of −3, by 3.04 eV in PBEsol. Its other charges were started only there, and on another site its levels may differ.", "The band edges are HSE06's, by our DFT code, 6.7 eV apart. Aligned by the mean electrostatic potential, HSE06's valence-band top lies 0.87 eV below r²SCAN's, and its conduction-band bottom 0.23 eV above r²SCAN's, whose gap is 5.63 eV with the supercell's settings. Unless it is said below, a deep level stays put while those edges move, so its depth changes by that edge's shift.", "The defect's levels aren't settled, since at a charge of +1 and −1 a run didn't finish or didn't settle.", "The study goes on without counting those runs of the defect, so none of the numbers below is settled. As the Fermi level rises through the gap, the defect's charge goes from 0 to −1, then −2, then −3. (0/−1) isn't settled: at a charge of 0, a further hole may well be held like the one before it, but this method can't show by how much. (−1/−2) isn't settled: it comes out 1.99 eV above the valence-band top and 4.74 eV below the conduction-band bottom, but would move towards the trapped hole's level by as much as that one is too deep. The crossing (−1/−3) doesn't depend on that, and lies 3.24 eV above the valence-band top. (−2/−3) lies 4.48 eV above the valence-band top and 2.24 eV below the conduction-band bottom: its hole traps itself on a single O (one with 1 Mg and 1 Si neighbours). That comes from the closed shell's own orbital, counted from the band edge, which avoids the self-interaction that spreads such a carrier. This level moves with that edge, so HSE06's shift is no part of its depth. It isn't known whether the defect can turn positive.", "At a charge of −3, its 4 nearest O (at first 1.76 Å away) move about 0.5 Å outwards. At a charge of −1, with two unpaired electrons and 79% of the atoms' spin on four O, its 4 nearest O (at first 1.76 Å away) move about 0.25 Å outwards. At a charge of −2 the defect has the trapped hole. 85% of its orbital is on one O, with 8% on another O nearby. The first O's bond to Si, of 1.56 Å, lengthens by 0.09 Å, and its bond to Mg, of 1.88 Å, lengthens by 0.19 Å. The angle between those two bonds closes from 172° to 160°.", "Formation energy, not settled: 4.02 eV with the Fermi level in mid-gap (8.51 eV or less at the valence-band top and −4.94 eV at the conduction-band bottom), under the conditions of growth that favour the defect most, with a chemical potential, counted from the element at 0 K, of −6.65 eV for Al, in equilibrium with O₂ gas at 1000 K and 1 bar, solid SiO₂ from the Materials Project and solid MgSiO₃ from the Materials Project. Under the conditions that favour it least, it costs 5.17 eV more. Where the energy is below zero, the defect would form until it had moved the Fermi level.", "At a charge of −2 the defect can capture an electron from the conduction-band bottom, which frees 2.24 eV. Its luminescence isn't settled, since its levels aren't, so these numbers are only for information. The atoms then move, by 2.7 amu^½ Å in mass-weighted distance, and give 1.50 eV to phonons, so the emission peaks at 0.74 eV. Of that relaxation, 0.31 eV is the correction for the cell's size, mostly for the ions' polarisation beyond it. The motion and its forces are only those within the cell. By the forces that set off that motion, the phonons' mean energy is 85 meV, and so the Huang–Rhys factor is 18. That makes the band 0.84 eV wide at half its height in the cold, and 0.87 eV at 300 K. The two states' parabolas cross 0.09 eV up, which is the classical barrier to capture without light. Any error in HSE06's gap passes into these energies.", "At a charge of +1 and −1 at least one starting structure didn't settle, or rearranged the whole cell, and is left out. At a charge of −1 or above, the vacancy's holes can bond the anions around it in many ways. So further starting structures brought those anions together, or moved one towards the empty site. The most promising new structures, if any, were also relaxed in r²SCAN, and count where it finds them clearly lower. A still lower one isn't ruled out.", "These further numbers aren't settled. States at a charge of +1 and 0 aren't counted, since this method can't put a further, loosely held hole on the same footing as the trapped first one. If they are counted, then by r²SCAN's own states, at +1, 0, −1, −2 and −3, without the trapped one, (+1/0) lies 1.20 eV above the valence-band top, and (0/−1) lies 1.96 eV above the valence-band top.", "The remaining notes are on the crystal's structure and ground state.", "Learned potentials relaxed some other structures of this formula and put them higher, and DFT didn't calculate them, so one may still be lower."]}, "run_times": {"this_property": ["Our DFT code, r²SCAN single point (58 atoms, 16 k-points): 33 s on 4 vCPUs (AMD EPYC).", "Our DFT code, HSE06 single point with band energies (58 atoms, 8 k-points, bands at 1 k-point): 2.2 min on 32 vCPUs (AMD EPYC).", "Our DFT code, r²SCAN single point with band energies (58 atoms, 3×3×3 k-mesh, bands at 4 k-points): 15 s on 16 vCPUs (AMD EPYC).", "Our DFT code, r²SCAN DFPT Γ-point phonons, permittivity and Born charges with their ground state (58 atoms, 16 k-points, further k-points of its own for the field's response): 4.8 min on 16 vCPUs (AMD EPYC).", "pydefect, finite-size charge corrections, 42 runs: 2 to 4 s each on 4 vCPUs, summing to 2.1 min.", "Its runs, timed or not, include those on the perfect crystal, and any on an element, but not those behind its hull of competing phases."]}}